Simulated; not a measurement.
{"series": "on amorphous SiO₂ with 4.1 OH per nm²: SiH₂L₂ binds at O–H and loses L as HL", "what_changes": "the ligand L", "about": "These values are gathered from the members' own records, and the series may have further members that aren't given here. A pair of members is compared in the methods that have both. The methods disagree on it if two put it in opposite orders, each by more than any stated margin, and it's otherwise too close to tell if one is within that margin. Signs are counted likewise. A percentage is null where the mean size is within the margin. Agreement between methods doesn't show that they're right.", "quantities": [{"quantity": "the adsorption energy, in eV", "methods_and_checks": ["Plane-wave PAW DFT on slabs in VASP 6.6.1, with no zero-point terms. A learned potential proposed the structures, r²SCAN+rVV10 converged them, and any other method is a single point on those. This sort of step missed our check against measurements. Against 4 measured apparent activation energies, of silanes with silica's OH and of water with Al–CH₃, with zero-point terms added, r²SCAN+rVV10 was off by 0.27 eV on average (31% of their mean size), and too low in 2. On the same structures the error was 0.26 eV (30%) in HSE06-D3(BJ), 0.28 eV (33%) in rev-vdW-DF2, 0.48 eV (56%) in RPBE. Of 5 differences over 0.3 eV between those cases, r²SCAN+rVV10 had the right sign in 3, and was off by 0.45 eV (55%) on average. One reference was measured in supercritical CO₂, and one is our slope through two measured rates. No barrier of a metal precursor, or on a nitride, was checked. As a rough test of energies, one molecule's ligand exchanges in r²SCAN+rVV10 released this share of a whole cycle's measured heat, which includes the film's condensation: 72% for Al₂O₃. These checks, and any counts of repeated searches, are from calculations in our DFT code, another code. On our DFT code's structures for 81 cases, VASP's barriers and energies differed from that code's by a mean 0.016 eV in r²SCAN+rVV10 (1.4% of their mean size), by 0.009 eV or less in HSE06-D3(BJ) and RPBE (under 1%), and by 0.031 eV in rev-vdW-DF2 (3%). In the 38 quickest of 64 cases that were repeated whole, r²SCAN+rVV10's values differed by a median 0.013 eV (1%). But three of those searches ended with another path or site, and had values up to fourfold, or 1.5 eV, apart. RPBE has no dispersion term, so can put a state that dispersion binds, as it does a large adsorbed molecule, far too high. The methods' agreement is therefore also counted without it. A value “on a cluster” is a hybrid's on the slab, corrected to the named method on a cluster that is cut from it, and so isn't independent of that hybrid's."], "members": [{"member": "NMe₂", "note": "Its own record lists a doubt. Its path starts with one bond already parted, for which no saddle was located. It lies at whichever site of one amorphous patch its own search chose, so a difference from another member can be that of their sites.", "r²SCAN+rVV10": -1.14, "CCSD(T) on a cluster": -1.18, "HSE06-D3(BJ)": -1.14, "rev-vdW-DF2": -1.12, "RPBE": -0.13, "ωB97M-V on a cluster": -1.17}, {"member": "SiH₃", "note": "It lies at whichever site of one amorphous patch its own search chose, so a difference from another member can be that of their sites.", "r²SCAN+rVV10": -0.67, "CCSD(T) on a cluster": -0.83, "HSE06-D3(BJ)": -0.85, "rev-vdW-DF2": -0.69, "RPBE": 0.44, "ωB97M-V on a cluster": -0.83}], "agreement": {"margin": 0.03, "all methods but CCSD(T) on a cluster and RPBE and ωB97M-V on a cluster": {"on_each_member's_sign": {"agree": 2, "disagree": 0}, "on_each_pair's_order": {"agree": 1, "disagree": 0}}, "all methods": {"on_each_member's_sign": {"agree": 1, "disagree": 1}, "on_each_pair's_order": {"agree": 1, "disagree": 0}}, "HSE06-D3(BJ) against r²SCAN+rVV10": {"on_each_member's_sign": {"agree": 2, "disagree": 0}, "on_each_pair's_order": {"agree": 1, "disagree": 0}, "mean_difference": -0.09, "mean_absolute_difference_as_percent_of_the_mean_size": 9.9, "mean_absolute_difference_in_changes_between_members_as_percent_of_their_mean_size": 38.3}, "rev-vdW-DF2 against r²SCAN+rVV10": {"on_each_member's_sign": {"agree": 2, "disagree": 0}, "on_each_pair's_order": {"agree": 1, "disagree": 0}, "mean_difference": 0.0, "mean_absolute_difference_as_percent_of_the_mean_size": 2.2, "mean_absolute_difference_in_changes_between_members_as_percent_of_their_mean_size": 8.5}, "CCSD(T) on a cluster against r²SCAN+rVV10": {"on_each_member's_sign": {"agree": 2, "disagree": 0}, "on_each_pair's_order": {"agree": 1, "disagree": 0}, "mean_difference": -0.1, "mean_absolute_difference_as_percent_of_the_mean_size": 11.0, "mean_absolute_difference_in_changes_between_members_as_percent_of_their_mean_size": 25.5}, "RPBE against r²SCAN+rVV10": {"on_each_member's_sign": {"agree": 1, "disagree": 1}, "on_each_pair's_order": {"agree": 1, "disagree": 0}, "mean_difference": 1.06, "mean_absolute_difference_as_percent_of_the_mean_size": 117.1, "mean_absolute_difference_in_changes_between_members_as_percent_of_their_mean_size": 21.3}, "ωB97M-V on a cluster against r²SCAN+rVV10": {"on_each_member's_sign": {"agree": 2, "disagree": 0}, "on_each_pair's_order": {"agree": 1, "disagree": 0}, "mean_difference": -0.095, "mean_absolute_difference_as_percent_of_the_mean_size": 10.5, "mean_absolute_difference_in_changes_between_members_as_percent_of_their_mean_size": 27.7}}}, {"quantity": "the reaction energy, in eV", "methods_and_checks": ["Plane-wave PAW DFT on slabs in VASP 6.6.1, with no zero-point terms. A learned potential proposed the structures, r²SCAN+rVV10 converged them, and any other method is a single point on those. This sort of step missed our check against measurements. Against 4 measured apparent activation energies, of silanes with silica's OH and of water with Al–CH₃, with zero-point terms added, r²SCAN+rVV10 was off by 0.27 eV on average (31% of their mean size), and too low in 2. On the same structures the error was 0.26 eV (30%) in HSE06-D3(BJ), 0.28 eV (33%) in rev-vdW-DF2, 0.48 eV (56%) in RPBE. Of 5 differences over 0.3 eV between those cases, r²SCAN+rVV10 had the right sign in 3, and was off by 0.45 eV (55%) on average. One reference was measured in supercritical CO₂, and one is our slope through two measured rates. No barrier of a metal precursor, or on a nitride, was checked. As a rough test of energies, one molecule's ligand exchanges in r²SCAN+rVV10 released this share of a whole cycle's measured heat, which includes the film's condensation: 72% for Al₂O₃. These checks, and any counts of repeated searches, are from calculations in our DFT code, another code. On our DFT code's structures for 81 cases, VASP's barriers and energies differed from that code's by a mean 0.016 eV in r²SCAN+rVV10 (1.4% of their mean size), by 0.009 eV or less in HSE06-D3(BJ) and RPBE (under 1%), and by 0.031 eV in rev-vdW-DF2 (3%). In the 38 quickest of 64 cases that were repeated whole, r²SCAN+rVV10's values differed by a median 0.013 eV (1%). But three of those searches ended with another path or site, and had values up to fourfold, or 1.5 eV, apart. RPBE has no dispersion term, so can put a state that dispersion binds, as it does a large adsorbed molecule, far too high. The methods' agreement is therefore also counted without it. A value “on a cluster” is a hybrid's on the slab, corrected to the named method on a cluster that is cut from it, and so isn't independent of that hybrid's."], "members": [{"member": "NMe₂", "note": "Its own record lists a doubt. It lies at whichever site of one amorphous patch its own search chose, so a difference from another member can be that of their sites.", "r²SCAN+rVV10": -1.19, "HSE06-D3(BJ)": -1.2, "rev-vdW-DF2": -1.15, "RPBE": -0.7}, {"member": "SiH₃", "note": "It lies at whichever site of one amorphous patch its own search chose, so a difference from another member can be that of their sites.", "r²SCAN+rVV10": -1.08, "CCSD(T) on a cluster": -1.34, "HSE06-D3(BJ)": -1.12, "rev-vdW-DF2": -1.07, "RPBE": -0.51, "ωB97M-V on a cluster": -1.33}], "agreement": {"margin": 0.03, "all methods but RPBE and CCSD(T) on a cluster and ωB97M-V on a cluster": {"on_each_member's_sign": {"agree": 2, "disagree": 0}, "on_each_pair's_order": {"agree": 1, "disagree": 0}}, "all methods": {"on_each_member's_sign": {"agree": 2, "disagree": 0}, "on_each_pair's_order": {"agree": 1, "disagree": 0}}, "HSE06-D3(BJ) against r²SCAN+rVV10": {"on_each_member's_sign": {"agree": 2, "disagree": 0}, "on_each_pair's_order": {"agree": 1, "disagree": 0}, "mean_difference": -0.025, "mean_absolute_difference_as_percent_of_the_mean_size": 2.2, "mean_absolute_difference_in_changes_between_members_as_percent_of_their_mean_size": 27.3}, "rev-vdW-DF2 against r²SCAN+rVV10": {"on_each_member's_sign": {"agree": 2, "disagree": 0}, "on_each_pair's_order": {"agree": 1, "disagree": 0}, "mean_difference": 0.025, "mean_absolute_difference_as_percent_of_the_mean_size": 2.2, "mean_absolute_difference_in_changes_between_members_as_percent_of_their_mean_size": 27.3}, "RPBE against r²SCAN+rVV10": {"on_each_member's_sign": {"agree": 2, "disagree": 0}, "on_each_pair's_order": {"agree": 1, "disagree": 0}, "mean_difference": 0.53, "mean_absolute_difference_as_percent_of_the_mean_size": 46.7, "mean_absolute_difference_in_changes_between_members_as_percent_of_their_mean_size": 72.7}}}]}